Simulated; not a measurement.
{"formula": "Y6Cu11O24", "space_group": "P-1", "property": "Bader charges", "method": {"name": "r²SCAN, with Bader's analysis of the density", "program": "our DFT code", "known_error": "In our tests on over 100 crystals, our DFT code's and VASP's mean charges of an element differed by 0.01 e in the median, and by about 0.3 e at most, in perchlorates, where our DFT code's match a calculation with all the electrons."}, "notes": ["Sites are numbered by element in the order of the structure's list, and are given only where an element's atoms differ by 0.05 e or more.", "A Bader charge is not an oxidation state: in a salt it's usually smaller, and in an alloy it also counts how the atoms share the space.", "Our own script averages the atoms' charges, and gives any maximum of the density on a bond between two like atoms of a non-metal or metalloid to those atoms.", "The remaining notes are on the crystal's structure and ground state.", "r²SCAN can choose the wrong magnetic order, or give one to a crystal that really has none."], "caution": "The crystal's structure or ground state is in some doubt; see the notes after the results.", "structure": {"cell": {"a": 6.263, "b": 8.087, "c": 9.902, "alpha": 113.96, "beta": 97.44, "gamma": 91.1}, "sites": [["Y", "2i", 0.0737, 0.7114, 0.1769], ["Y", "2i", 0.247, 0.6301, 0.5007], ["Y", "2i", 0.4247, 0.0381, 0.829], ["Cu", "1a", 0, 0, 0], ["Cu", "1e", 0.5, 0.5, 0], ["Cu", "1f", 0.5, 0, 0.5], ["Cu", "2i", 0.1585, 0.1629, 0.3397], ["Cu", "2i", 0.1614, 0.6704, 0.8383], ["Cu", "2i", 0.3299, 0.3359, 0.6657], ["Cu", "2i", 0.337, 0.3364, 0.1652], ["O", "2i", 0.0122, 0.3566, 0.3399], ["O", "2i", 0.0339, 0.003, 0.8174], ["O", "2i", 0.0409, 0.2931, 0.6188], ["O", "2i", 0.0642, 0.3844, 0.082], ["O", "2i", 0.2921, 0.0811, 0.0565], ["O", "2i", 0.3004, 0.9305, 0.5869], ["O", "2i", 0.3039, 0.32, 0.8421], ["O", "2i", 0.3113, 0.9662, 0.328], ["O", "2i", 0.3329, 0.7005, 0.0141], ["O", "2i", 0.3601, 0.3382, 0.4847], ["O", "2i", 0.3755, 0.5925, 0.2785], ["O", "2i", 0.3904, 0.7169, 0.7565]], "relaxed_in": "r²SCAN", "starting_structure": "a calculated one from the Materials Project"}, "values": {"mean_charges_e": {"Y": 2.27, "Cu": 1.23, "O": -1.13}, "charges_of_unlike_sites_e": {"Cu1": 1.21, "Cu2": 1.16, "Cu3": 1.26, "Cu4": 1.28, "Cu5": 1.23, "Cu6": 1.25, "Cu7": 1.17, "O1": -1.09, "O2": -1.09, "O3": -1.15, "O4": -1.13, "O5": -1.15, "O6": -1.16, "O7": -1.14, "O8": -1.09, "O9": -1.14, "O10": -1.09, "O11": -1.16, "O12": -1.14}, "mean_basin_volumes_Å3": {"Y": 11.9, "Cu": 9.2, "O": 11.7}}, "ground_state": {"method": "r²SCAN", "program": "our DFT code", "energy_above_hull_meV_per_atom": 28, "magnetic_order": "ferromagnetic", "kind_of_order_is_decided_in_this_method": false}, "notes_on_the_results": {"notes": ["The remaining notes are on the crystal's structure and ground state.", "The magnetic order is undecided, since the lowest states are too close to rank with confidence.", "The gap depends on the order: in r²SCAN and on the same k-points, another state, with opposed spins and no net moment, has a gap of 0.24 eV.", "Without a U, the gap in r²SCAN of a compound with moments on an open d shell can be several times too narrow."]}, "run_times": {"this_property": ["Our DFT code, r²SCAN single point with Bader charges (41 atoms, 210 k-points, spin-polarised): 4.9 min on 16 vCPUs (AMD EPYC)."]}}